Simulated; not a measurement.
{"formula": "ZnMo2O7", "space_group": "P2_1", "property": "band gap under pressure", "method": {"name": "r²SCAN, from cells of slightly less and more volume with the shape and atoms relaxed, at 0 K", "program": "dft", "known_error": "In our tests of r²SCAN on nine mostly stiff crystals without moments, the gap's dE/d ln V was on average 1.0 eV from the measured one and its dE/dP 7 meV per GPa, though a soft crystal's error per GPa can be many times that."}, "notes": ["The remaining notes are on the crystal's structure and ground state.", "In a wide-gap oxide of Ti, V, Nb, Ta, Mo or W, the gap in r²SCAN is typically 0 to 15% below the measured edge of absorption, by our tests."], "caution": "The crystal's structure or ground state is in some doubt; see the notes after the results.", "structure": {"cell": {"a": 5.303, "b": 8.843, "c": 7.757, "beta": 84.76}, "sites": [["Zn", "2a", 0.148, 0, 0.3988], ["Mo", "2a", 0.3249, 0.4749, 0.8893], ["Mo", "2a", 0.3853, 0.6155, 0.3385], ["O", "2a", 0.0248, 0.5058, 0.8195], ["O", "2a", 0.1965, 0.4894, 0.4658], ["O", "2a", 0.2543, 0.7882, 0.409], ["O", "2a", 0.3099, 0.0889, 0.5983], ["O", "2a", 0.4023, 0.2853, 0.8654], ["O", "2a", 0.3266, 0.5333, 0.1191], ["O", "2a", 0.4558, 0.0772, 0.244]], "relaxed_in": "r²SCAN", "starting_structure": "a calculated one from the Alexandria database"}, "values": {"gap_slope_with_pressure_meV_per_GPa": -123, "gap_slope_with_log_volume_eV": 1.62, "least_direct_gap_slope_with_log_volume_eV": 1.43, "hydrostatic_bulk_modulus_GPa": 13.1}, "ground_state": {"method": "r²SCAN", "program": "dft", "energy_above_hull_meV_per_atom": 52, "band_gap_eV": 3.67, "magnetic_order": "none"}, "notes_on_the_results": {"notes": ["With 2% less and more volume (steps of 0.02 in ln V), and the shape and atoms relaxed, the pressure changes by +0.26 and −0.27 GPa, which is a bulk modulus of 13.1 GPa. Each 1% of volume changes a by 0.35%, b by 0.46% and c by 0.16%, and the angles too.", "The r²SCAN gap changes by −33 meV when squeezed and by +32 meV when stretched, so dE/d ln V is 1.62 eV and dE/dP is −123.4 meV per GPa.", "The least direct gap changes by −25 meV when squeezed and by +32 meV when stretched, so its dE/d ln V is 1.43 eV and its dE/dP is −109.4 meV per GPa.", "The remaining notes are on the crystal's structure and ground state.", "The crystal's relaxation moved far from the starting structure."]}, "run_times": {"this_property": ["r²SCAN relaxation in a fixed cell, 9 runs (20 atoms, 120 k-points): from 38 s (4 steps) to 79 s (7 steps) on 16 vCPUs (AMD EPYC), summing to 8.4 min.", "r²SCAN single point with band energies, 3 runs (20 atoms): from 14 s (36 k-points, bands at 54 k-points) to 17 s (24 k-points, bands at 53 k-points) on 16 vCPUs (AMD EPYC), summing to 47 s.", "Together these used 2.5 vCPU-hours."]}}